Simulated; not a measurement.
{"formula": "LaAuIn6", "space_group": "P4/mmm", "property": "Mössbauer parameters", "of": {"nucleus": "197Au"}, "method": {"name": "r²SCAN", "program": "dft", "known_error": "Those of linear gold(I) were 11 to 38% too small, and those of square-planar gold(III) up to 1.9 mm/s off, most of all where the measured one is near zero."}, "notes": ["Spin–orbit coupling is left out, which can move the gradients at and beside Au and In. In our tests it moved some heavy elements' by next to nothing, and Bi's in Bi₂Se₃ by over half.", "The line was fitted to shifts from −1.47 to +2.45 mm/s, so one outside that range may be further off."], "values": {"sites": {"Au": {"isomer_shift_mm_per_s": null, "quadrupole_splitting_mm_per_s": 0.62, "Vzz_1e21_V_per_m2": 5.87, "asymmetry": 0, "Vzz_axis": "along c"}}}, "structure": {"cell": {"a": 4.907, "c": 8.709}, "sites": [["La", "1a", 0, 0, 0], ["Au", "1b", 0, 0, 0.5], ["In", "2h", 0.5, 0.5, 0.1542], ["In", "4i", 0, 0.5, 0.3284]], "relaxed_in": "r²SCAN", "starting_structure": "a calculated one from the Alexandria database"}, "ground_state": {"method": "r²SCAN", "program": "dft", "energy_above_hull_meV_per_atom": 63, "magnetic_order": "none"}, "notes_on_the_results": {"notes": ["The parameters are for atoms at rest. Velocities are for the γ ray of 77.3 keV. The splitting has the sign of eQVzz, for the ground level's tabulated quadrupole moment Q of +547 mb (Stone, IAEA, INDC(NDS)-0833, 2021).", "At Au the isomer shift comes out as +2.71 mm/s.", "By Löwdin's projections in the DFT code, Au's d orbitals hold 9.61 electrons, and dxy + dx²−y² − (dxz + dyz)/2 − dz² is −0.01, with z along the axis of Vzz. These counts move charge from anions to cations, so they compare only between sites with like neighbours, and to about 0.03 electron. A positive imbalance makes Vzz more positive, but uneven p orbitals, which aren't counted, often outweigh it.", "The isomer shift is against a source in Pt, from the density at the nucleus by a straight line that is fitted to the measured shifts of 12 sites. It misses those by nearly a fifth of their range, so the shift isn't given as a value."]}, "run_times": {"this_property": ["r²SCAN single point with electric field gradients (8 atoms, 1,960 k-points): 38 s on 4 vCPUs (Intel Xeon).", "r²SCAN single point with electric field gradients on a coarser k-mesh as a check (8 atoms, 810 k-points): 32 s on 4 vCPUs (Intel Xeon).", "r²SCAN single point (8 atoms, 392 k-points): 23 s on 4 vCPUs (Intel Xeon).", "Together these used 6.2 vCPU-minutes."]}}